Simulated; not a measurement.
{"fragment": "SiH3N(CH3)2", "formula": "SiC2H9N", "covered_by": "PF3*, 6 in the cell, or 3.8 a nm²", "face": "MnP-type RhSi(011)", "about": "Part of a network of reactions for the thermal atomic layer deposition of RhSi on itself. The slab was cut from the crystal at rev-vdW-DF2's lattice (a = 5.570, b = 3.107, c = 6.393 Å), and is 7.0 Å thick, with its lowest 50% of atoms held and Si outermost. In rev-vdW-DF2 it had the lowest surface energy of 38 endings of 9 low-index faces that aren't polar, each in its smallest cell, at chemical potentials midway between those of the film's equilibria with its two neighbouring solids. In rev-vdW-DF2's tests of this slab with Cl, CO and an adatom, a finer k-mesh than the energies' moved an energy of adsorption by up to 0.02 eV (1.2%), and more held layers by 0.05 eV (3.8%), where the percentages are of those energies' mean size. The film is taken to be this form of the crystal, though it may grow in another, or be amorphous.", "method": "Plane-wave PAW DFT in our DFT code. rev-vdW-DF2 made the structures and vibrations, from starts that learned potentials proposed, and r²SCAN+rVV10, optB88-vdW and RPBE are single points on those structures. optB88-vdW is close kin to rev-vdW-DF2, so their agreement shows little. RPBE has no dispersion, so it binds large fragments too weakly, to the slab and to each other. A star marks what is adsorbed. Energies are electronic, with no zero-point energy unless they say so. PET-MAD ran with D3 dispersion. The slab is Rh48Si48, with its lowest 48 atoms held, in a cell of 1.58 nm² by 27.5 Å, with a dipole correction. Its k-mesh is 2×2 shifted for structures and 2×2 shifted for energies, which are extrapolated from a Gaussian smearing of 0.2 eV. Each energy had a search for lower electronic states. rev-vdW-DF2's also tested for a magnet, and the other methods have spin only where it found one. In a bond or a structure the slab's atoms are marked (s) and the layer's (l), and z is from the slab's highest atom under the layer alone. Atoms count as bonded within 1.22 times the sum of their covalent radii plus 0.1 Å, and hollows of different stacking aren't told apart. Wavenumbers are with the slab held still, so by the reduced mass the stretch of a bond to one of its atoms is too low, by up to about half where that atom is much the lighter. The layer is held still too, so the stretch of a heavy atom's bond to one of its light atoms can be several times too low. The layer's copies are spectators, and whatever the equation names is added to them. Every structure has that same count, which stay whole on the slab but are arranged anew, and its energy is taken against the layer alone, as its own search arranged it, which needn't be the lowest way. What is added can squeeze the spectators into the rest of a small cell, which can cost more than on a wide face at this coverage. Only a metal atom that is added, bare or in a complex, may bond to spectators, and not if one of its ligands is their like. Any other bond to one counts as another species, and so as another step. Whether such a layer would form, or last at a process's temperature, isn't tested here.", "the_layer_alone_in_rev-vdW-DF2": {"copies_by_their_bonds": {"P to 1 Rh": 6}}, "known_errors": ["Against 9 binding energies of H, O and small molecules on Ru, Rh and Ir, derived from measurements, the mean absolute error was 0.33 eV (29% of the mean size) in rev-vdW-DF2, 0.49 (43%) in r²SCAN+rVV10, 0.33 (29%) in optB88-vdW and 0.29 (25%) in RPBE. In rev-vdW-DF2, all of them were too strong. RPBE's error is mostly that of NH₃ and two alkanes, which it binds too weakly or not at all. In rev-vdW-DF2, 7 differences between them of over 0.2 eV (0.61 on average) were 25% off, and 100% had the right sign. So rev-vdW-DF2 missed our pass mark (0.2 eV and 25%, with differences under 50% off and 85% right in sign). Trends between faces are barely tested. No measured case had a halogen, a precursor or a large ligand, or was on Mo or a compound.", "That check is of clean faces. Among spectators only two values were checked, water's binding among O on Ru and CO's barrier to burning among O on Rh (with 0.44 of a layer, against the measured 0.5), and the mean absolute error was 0.18 eV (20% of the mean size) in rev-vdW-DF2, 0.33 (37%) in r²SCAN+rVV10, 0.18 (21%) in optB88-vdW and 0.27 (30%) in RPBE. These are too few for a pass.", "A lower arrangement may exist. A fragment that is no step's reactant has seldom had such a start.", "Of 161 random states and tops on covered faces, a search twice as long from another seed found one lower by over 0.1 eV for 29 (18%), by 1.12 eV at most, and only a higher one for 25. It found one for 1 of the 2 that had none.", "In 14 random cases with no spin in the narrower cells, VASP's r²SCAN+rVV10 gave the saddles' heights over their two ends within 0.008 eV of this program's on average (1.0% of their mean size), and 0.04 eV at worst."], "search": "The learned potential PET-MAD relaxed 56 starts, and then 32 changes to the lowest. The starts brought the free molecule down onto the layer or into a hole in it, or took its poses from the clean face, so a lower form may lie behind a barrier. Some were set aside, as a spectator broke up (12 starts); it broke up (5 starts). Another learned potential relaxed the lowest again. DFT relaxed 7 of the proposed structures. The given state is from one that was taken from the path of a step.", "reaction": "SiH3N(CH3)2(g) → SiH3N(CH3)2*", "its_energy_eV": {"covered": {"rev-vdW-DF2": -0.89, "r²SCAN+rVV10": -1.1, "optB88-vdW": -0.9, "RPBE": 0.99, "range": "2.09 eV, 215% of their mean size (0.21 eV without RPBE)", "signs": "differ, but only by RPBE's"}, "clean": {"rev-vdW-DF2": -1.76, "r²SCAN+rVV10": -1.98, "optB88-vdW": -1.7, "RPBE": -0.62}}, "rise_from_the_clean_face_eV": {"rev-vdW-DF2": 0.87, "r²SCAN+rVV10": 0.89, "optB88-vdW": 0.8, "RPBE": 1.6, "range": "0.80 eV, 77% of their mean size (0.09 eV without RPBE)", "signs": "agree"}, "entrance": "PET-MAD pressed the molecule through the layer onto the slab and lifted it off in several ways, and DFT relaxed only the highest point of the lowest one or two, with the height of its centre held and springs that keep its bonds from stretching far, which can raise it. A point whose layer then moved by over 0.8 Å is passed over, so the easiest way in may be lower. It lay 3.6 Å from the slab, and at -0.30 eV against the free molecule in rev-vdW-DF2. So no clear barrier over the gas was seen, but the potential may hide one further in. The layer moved by up to 0.6 Å in that relaxation, so a point further in may lie higher.", "in_rev-vdW-DF2": {"bonded": "N to 1 Si; Si to 1 Rh and 1 Si; H to 1 Rh", "bonded_on_the_clean_face": "N to 1 Si; Si to 1 Rh and 1 Si; H to 1 Rh", "bonds_to_the_slab_Å": {"N5–Si(s)": [1.95], "Si10–Rh(s)": [2.38], "Si10–Si(s)": [2.88], "H12–Rh(s)": [1.65]}, "own_bonds_Å": {"C1–N5": 1.49, "N5–C6": 1.49, "N5–Si10": 1.88, "Si10–H11": 1.49, "Si10–H12": 1.78, "Si10–H13": 1.49}, "bader_charge_e": 0.11, "bader_charges_e": {"C1": 0.28, "N5": -1.54, "C6": 0.28, "Si10": 2.37}, "work_function_eV": {"the_layer_alone": 5.35, "with_it": 4.89}, "to_the_nearest_spectators_Å": ["H8–F(l) 2.30", "H4–F(l) 2.38", "H7–F(l) 2.38"], "structure_Å": "C1 0.00 0.00 2.63; H2 1.03 0.39 2.68; H3 -0.45 0.03 3.63; H4 -0.59 0.62 1.94; N5 0.03 -1.40 2.14; C6 0.84 -2.23 3.09; H7 1.82 -1.77 3.23; H8 0.95 -3.24 2.70; H9 0.32 -2.27 4.06; Si10 -1.69 -2.13 1.96; H11 -1.68 -3.15 3.05; H12 -2.68 -3.12 0.86; H13 -2.56 -0.98 2.35; Si(s) 0.58 -1.57 0.28; Rh(s) -1.57 -2.78 -0.32; F(l) 1.78 -5.38 2.89; F(l) 0.05 2.88 2.27; F(l) 3.44 -3.09 2.10"}, "doubts": ["Some of these results are doubtful; see the notes after them."], "notes_on_the_results": {"doubts": ["In rev-vdW-DF2 3 of 7 starts of SiH3N(CH3)2* didn't stay as they were. The lowest of those became SiH2N(CH3)2* + H*, 0.07 eV below the given state, which may be short-lived.", "On PET-MAD 7 of 56 starts of SiH3N(CH3)2* broke up, so it may split where it reaches the slab, as most of those starts put it in a ready hole in the layer. Its state is only the lowest that stayed whole.", "In rev-vdW-DF2 1 of 5 starts of SiH3N(CH3)2* on the clean face didn't stay as they were. The lowest of those became SiH2N(CH3)2* + H*, 0.16 eV below the given state, which may be short-lived.", "On PET-MAD 15 of 112 starts of SiH3N(CH3)2* on the clean face broke up, so it may split as it lands. Its state is only the lowest that stayed whole."]}, "run_times": ["a search for a fragment's layers with the learned potential PET-MAD (144 atoms): 4,945 s on 16 vCPUs (AMD EPYC).", "anneals by molecular dynamics, and relaxations with a learned potential, and not DFT (120 atoms): 71 s on one shared H100.", "relaxations with a learned potential, and not DFT, 2 runs (120 to 133 atoms): 2 s each on one shared H100.", "rev-vdW-DF2 relaxation of a slab in our DFT code, 12 runs (120 to 133 atoms): 115 to 1,223 s each on 16 vCPUs (AMD EPYC, Intel Xeon).", "rev-vdW-DF2 single point on a slab in our DFT code, with a search for lower electronic states, 7 runs (120 to 133 atoms): 33 to 1,101 s each on 16 vCPUs (AMD EPYC, Intel Xeon).", "a search for a fragment's poses with the learned potential PET-MAD (109 atoms): 950 s on 16 vCPUs (AMD EPYC).", "a search for a fragment's poses among spectators with the learned potential PET-MAD (133 atoms): 1,311 s on 16 vCPUs (AMD EPYC).", "r²SCAN+rVV10 single point on a slab in our DFT code, with a search for lower electronic states, 4 runs (120 to 133 atoms): 255 to 707 s each on 16 vCPUs (AMD EPYC, Intel Xeon).", "optB88-vdW single point on a slab in our DFT code, with a search for lower electronic states, 4 runs (120 to 133 atoms): 56 to 104 s each on 16 vCPUs (AMD EPYC, Intel Xeon).", "RPBE single point on a slab in our DFT code, with a search for lower electronic states, 4 runs (120 to 133 atoms): 32 to 156 s each on 16 vCPUs (AMD EPYC, Intel Xeon).", "rev-vdW-DF2 force constants of an adsorbate by finite differences in our DFT code, 3 runs (133 atoms): 635 to 2,873 s each on 16 vCPUs (AMD EPYC, Intel Xeon).", "rev-vdW-DF2 relaxation with a molecule's height held in our DFT code, with the learned potential PET-MAD choosing the steps, 2 runs (133 atoms): 561 to 750 s each on 16 vCPUs (Intel Xeon)."]}